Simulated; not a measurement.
{"formula": "Hf2MnFe5B2", "space_group": "P4/mbm", "property": "plasma frequency and Fermi velocity", "method": {"name": "r²SCAN", "program": "The DFT code and BoltzTraP2 26.3.1", "known_error": "In our tests on 28 metals, its plasma frequencies missed the measured ones by 13% in the median and were mostly too high, most of all in the magnets Fe and FeSn, at 1.7 and 2.6 times the measured."}, "notes": ["BoltzTraP2 interpolated the bands from 106 irreducible k-points. The sums over the Fermi surface are at 300 K, without spin–orbit coupling. The plasma frequency is Drude's, unscreened. All electrons are taken to have one mean free path λ, which isn't calculated. Correlations that make electrons heavier are left out.", "These are the figures of the magnetic order that is given, and can change much with that order.", "The remaining notes are on the crystal's structure and ground state.", "r²SCAN puts the magnetic metals Cr, Fe and Co too low in energy beside many of their compounds, so one that has been made can seem unstable, most of all where that element is among its competing phases.", "r²SCAN can give a metal moments that are too large, or that the real one lacks, and can choose the wrong order."], "values": {"plasma_frequency_eV": 2.66, "rms_fermi_velocity_1e5_m_per_s": 2.52, "resistivity_times_mean_free_path_1e-16_ohm_m2": 22.6, "lowest_plasma_frequency_eV": 1.75, "highest_plasma_frequency_eV": 3.88, "resistivity_times_mean_free_path_along_best_axis_1e-16_ohm_m2": 11.6, "resistivity_times_mean_free_path_along_worst_axis_1e-16_ohm_m2": 43.0, "spin_polarisation_of_current_percent": 45}, "structure": {"cell": {"a": 8.62, "c": 3.168}, "sites": [["Hf", "4g", 0.1751, 0.6751, 0], ["Mn", "2a", 0, 0, 0], ["Fe", "2c", 0, 0.5, 0.5], ["Fe", "8j", 0.0661, 0.2199, 0.5], ["B", "4g", 0.3768, 0.8768, 0]], "relaxed_in": "r²SCAN", "starting_structure": "a calculated one from the Alexandria database"}, "ground_state": {"method": "r²SCAN", "program": "dft", "energy_above_hull_meV_per_atom": 179, "magnetic_order": "ferromagnetic"}, "notes_on_the_results": {"notes": ["The plasma frequency is 1.75 eV in the ab plane and 3.88 along c, with a root mean square of 2.66.", "The resistivity times λ is 43.0 × 10⁻¹⁶ Ω m² in the ab plane and 11.6 along c, with a harmonic mean of 22.6.", "The mean plasma frequency is 2.26 eV for the majority spin and 1.40 eV for the minority spin, which add in squares. In these sums the two spins have 0.09 and 0.42 states per eV and atom, with root-mean-square velocities of 5.20 and 1.45 × 10⁵ m/s. With one relaxation time, the current's spin polarisation is 45%, in favour of the majority spin."]}, "run_times": {"this_property": ["r²SCAN single point with band energies, 4 runs (20 atoms, 352 k-points, spin-polarised): from 67 s (bands at 106 k-points) to 92 s (bands at 160 k-points) on 16 vCPUs (Intel Xeon), summing to 5.4 min.", "BoltzTraP2, band interpolation and Boltzmann transport, 2 runs (20 atoms, 28 bands): 6 s (50 irreducible k-points) and 6 s (106 irreducible k-points) on 4 vCPUs (AMD EPYC).", "Together these used 87 vCPU-minutes."]}}